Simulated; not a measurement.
{"formula": "Pb3ZrTi2O9", "space_group": "Cm", "property": "point defect", "of": {"defect": "O vacancy", "site": ["O", "2a", 0.1192, 0, 0.6615]}, "method": {"name": "HSE06 supercell at one k-point, with the atoms held where r²SCAN left them after a search in PBEsol, and corrected for its size", "program": "VASP 6.6.1, with our DFT code for the band gap and the permittivities, and pydefect 0.10.1 for the correction", "known_error": "Seven anion vacancies' levels were 0.5 eV from measured ones on average."}, "notes": ["In such a compound of Pb and Ti, HSE06's gap may be too wide as well as too narrow, and the levels' depths err with it.", "The remaining notes are on the crystal's structure and ground state.", "The gap in r²SCAN is typically 20 to 30% too narrow, by our tests."], "caution": "Some of these results are doubtful; see the notes after them.", "structure": {"cell": {"a": 10.277, "b": 5.603, "c": 7.035, "beta": 85.87}, "sites": [["Pb", "2a", 0, 0, 0], ["Pb", "2a", 0.3346, 0, 0.3257], ["Pb", "2a", 0.6577, 0, 0.6918], ["Zr", "2a", 0.976, 0, 0.4957], ["Ti", "2a", 0.3055, 0, 0.8242], ["Ti", "2a", 0.6511, 0, 0.1651], ["O", "2a", 0.1192, 0, 0.6615], ["O", "2a", 0.4409, 0, -0.0332], ["O", "2a", 0.7878, 0, 0.3039], ["O", "4b", 0.0345, 0.2623, 0.297], ["O", "4b", 0.1962, 0.2527, -0.0254], ["O", "4b", 0.358, 0.2449, 0.6414]], "relaxed_in": "r²SCAN", "starting_structure": "a calculated one from the Materials Project"}, "values": {"host_band_gap_eV": 3.38, "stable_charges": [2, 0], "further_charges_may_be_stable": true, "transition_levels": [{"charges": "+2/0", "above_valence_band_eV": 2.77, "below_conduction_band_eV": 0.62}]}, "ground_state": {"method": "r²SCAN", "program": "our DFT code", "energy_above_hull_meV_per_atom": 20, "magnetic_order": "none"}, "notes_on_the_results": {"notes": ["Charges from +2 to 0 were calculated, in a supercell of 90 atoms whose images lie 10.3 Å apart. There, at one mean-value k-point, away from Γ, VASP relaxed nine defect structures with PBEsol, and then, with r²SCAN, the best at each charge that the defect held. A relaxation stops, often at its first step in the second functional, once it is predicted to gain under 4 meV more in the first or 8 meV in the second, and that gain is counted. One that runs out of steps may have up to 50 meV left. The size correction (after Kumagai and Oba) uses a static permittivity of 22 to 172 by axis. Of three sites it is on the one that is lowest at a charge of +2, by 0.00 and 0.55 eV in PBEsol. Its other charges were started only there, and on another site its levels may differ. Of the six sites that O has, only three were calculated.", "VASP then ran HSE06 on four of the defect's structures and on the perfect cell, with the atoms held. Those are the states that were stable in r²SCAN or might become so, and the hybrid hasn't tested any other charge. The valence-band top is the perfect cell's highest level, moved by r²SCAN's step from its k-point to the true top, and the gap of 3.4 eV is HSE06's by our DFT code. These values leave out spin–orbit coupling, which narrows the ground state's gap by 0.03 eV.", "As the Fermi level rises through the gap, the defect's charge goes from +2 to 0. (+2/0) lies 2.77 eV above the valence-band top and 0.62 eV below the conduction-band bottom. It takes more than one electron at once, but there the charge +1 lies 0.06 eV higher, so near that a negative U isn't shown. No negative state was found to be stable in the gap.", "Counting from the valence-band top, the study from r²SCAN's energies, in the same gap, has (+2/0) at 2.71 eV.", "At a charge of +2, its nearest Zr (at first 1.94 Å away) moves about 0.55 Å outwards, and its nearest Ti (at first 2.30 Å away) moves about 0.15 Å outwards. At a charge of 0, its nearest Zr (at first 1.94 Å away) moves about 0.25 Å outwards, and its nearest Ti (at first 2.30 Å away) moves about 0.1 Å outwards.", "No run was made at a negative charge, since the search stops where PBEsol shows no level of the defect's own for more electrons, so such a state isn't ruled out."]}, "run_times": {"this_property": ["Our DFT code, r²SCAN single point (15 atoms, 48 k-points): 14 s on 4 vCPUs (Intel Xeon).", "Our DFT code, HSE06 single point with band energies (15 atoms, 48 k-points, bands at 4 k-points): 63 s on 16 vCPUs (AMD EPYC).", "Our DFT code, r²SCAN single point with band energies (15 atoms, 90 k-points, bands at 4 k-points): 22 s on 4 vCPUs (Intel Xeon).", "Our DFT code, r²SCAN DFPT Γ-point phonons, permittivity and Born charges with their ground state (15 atoms, 48 k-points, further k-points of its own for the field's response): 40 s on 16 vCPUs (AMD EPYC).", "Our DFT code, r²SCAN DFPT Γ-point phonons with their ground state (15 atoms, 240 k-points): 98 s on 16 vCPUs (AMD EPYC).", "pydefect, finite-size charge corrections, 14 runs: 2 to 6 s each on 4 vCPUs, summing to 49 s.", "Its runs, timed or not, include those on the perfect crystal, and the semilocal search for the defect's structures."]}}